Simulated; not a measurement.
{"formula": "AgMg2AlSe4", "space_group": "I-42m", "property": "point defect", "of": {"defect": "interstitial H"}, "method": {"name": "r²SCAN+rVV10 supercell at one k-point, searched from several starting structures in PBEsol, corrected for its size, and set against HSE06's band edges", "program": "VASP 6.6.1, with our DFT code for the band edges and the permittivity, and pydefect 0.10.1 for the correction", "known_error": "Hydrogen's levels were 0.07 eV from measured ones on average in eight semiconductors; formation energies were 0.5 eV off for Schottky and Frenkel pairs, nearly all in halides, and a like calculation of neutral oxygen vacancies was 0.8 eV off."}, "notes": ["Charges from +1 to −1 were calculated, in a supercell of 48 atoms whose images lie 11.0 Å apart. There, at one mean-value k-point, away from Γ, VASP relaxed eleven defect structures with PBEsol, and then, with r²SCAN+rVV10, the best at each charge that the defect held. A relaxation stops, often at its first step in the second functional, once it is predicted to gain under 4 meV more in the first or 8 meV in the second, and that gain is counted. One that runs out of steps may have up to 50 meV left. The size correction (after Kumagai and Oba) uses a static permittivity of 7.2 to 7.4 by axis.", "H₂ is taken as no richer than at 1000 K and 1 bar, and all else is at 0 K.", "Only its likeliest places were calculated, so a lower one may have been missed. Only the nearest neighbours are listed, so longer bonds may be left out. HSE06 often makes so wide a gap too narrow, by a few tenths of an eV or, in the widest, by over 2 eV, so levels may lie further from one edge or both than is given, and one just inside the true gap may be missed. The edges' error also passes into the formation energies of charged states, and of those with a shallow or localised carrier.", "The remaining notes are on the crystal's structure and ground state.", "r²SCAN+rVV10 puts Cu's and Ag's filled d levels too high, so such a compound's gap is typically 0.6 to 1.1 eV too narrow, and can close."], "caution": "Some of these results are doubtful; see the notes after them.", "structure": {"cell": {"a": 5.972, "c": 11.287}, "sites": [["Ag", "2a", 0, 0, 0], ["Mg", "4d", 0, 0.5, 0.25], ["Al", "2b", 0, 0, 0.5], ["Se", "8i", 0.2305, 0.2305, 0.3775]], "relaxed_in": "r²SCAN+rVV10", "starting_structure": "a calculated one from the Alexandria database"}, "values": {"host_band_gap_eV": 2.91, "stable_charges": [1, -1], "further_charges_may_be_stable": true, "transition_levels": [{"charges": "+1/-1", "above_valence_band_eV": 1.65, "below_conduction_band_eV": 1.25}], "formation_energy_with_fermi_level_at_valence_band_top_eV": {"+1": 0.31, "-1": 3.62}, "formation_energy_with_fermi_level_in_mid_gap_eV": 1.76, "growth_for_these_energies": {"favours_the_defect": "most", "chemical_potentials_from_elements_at_0_K_eV": {"H": -0.71}, "in_equilibrium_with": ["H₂ gas at 1000 K and 1 bar"]}}, "ground_state": {"method": "r²SCAN+rVV10", "program": "our DFT code", "energy_above_hull_meV_per_atom": 10, "magnetic_order": "none"}, "notes_on_the_results": {"notes": ["Aligned by the mean electrostatic potential, HSE06's valence-band top lies 0.43 eV below r²SCAN+rVV10's, and its conduction-band bottom 0.12 eV above r²SCAN+rVV10's, whose gap is 2.35 eV with the supercell's settings. Unless it is said below, a deep level stays put while those edges move, so its depth changes by that edge's shift.", "The level (+1/−1) takes more than one electron at once, but there the charge 0 lies 0.03 eV higher with its electron self-trapped (and its self-interaction taken out), so near that a negative U isn't shown.", "At a charge of +1, it has 1 Se at 1.50 Å. At a charge of −1, it has 1 Al at 1.77 Å and 2 Mg at 2.15 to 2.18 Å.", "The following capture's numbers are only for information, and aren't settled, since one of its two states is never stable. At a charge of 0 the defect can capture a hole from the valence-band top, which frees 1.68 eV. The atoms then rearrange, by 10.9 amu^½ Å in mass-weighted distance, and give 1.36 eV to phonons, so the emission peaks at 0.32 eV. Of that relaxation, 0.06 eV is the correction for the cell's size, mostly for the ions' polarisation beyond it. The motion and its forces are only those within the cell. An atom moves by 1.5 Å or more, so that distance is too long if a like site lies nearer. By the forces that set off that motion, the phonons' mean energy is 34 meV, and so the Huang–Rhys factor is 40. That makes the band 0.51 eV wide at half its height in the cold, and 0.67 eV at 300 K. The two states' parabolas cross 0.02 eV up, which is the classical barrier to capture without light. Any error in HSE06's gap passes into these energies. This capture is at the level (+1/0), 1.68 eV above the valence-band top and 1.22 eV below the conduction-band bottom. That isn't among the levels above, since the state at a charge of 0 misses being stable by 0.03 eV where it comes nearest. In that state the electron traps itself. 28% of its orbital is on one Ag, with 13% on one H and 30% in all on three Se, up to 4.4 Å away. The Ag's 3 bonds to Se, of 2.59 Å, lengthen by between 0.05 and 0.19 Å. The Ag moves 0.92 Å relative to those neighbours. A bond breaks between one H and one Se, which part from 1.50 to 2.86 Å.", "With the Fermi level at the valence-band top, the formation energy is 1.99 eV at a charge of 0. By these runs that charge is never stable."]}, "run_times": {"this_property": ["Our DFT code, r²SCAN single point, 2 runs (8 atoms): 6 s (75 k-points) and 15 s (200 k-points) on 4 vCPUs (Intel Xeon).", "Our DFT code, r²SCAN single point with band energies, 3 runs (8 atoms): from 6 s (75 k-points, bands at 10 k-points) to 13 s (75 k-points, bands at 50 k-points) on 4 vCPUs (Intel Xeon), summing to 28 s.", "Our DFT code, HSE06 single point with band energies (8 atoms, 75 k-points, bands at 1 k-point): 47 s on 16 vCPUs (AMD EPYC).", "Our DFT code, r²SCAN DFPT Γ-point phonons, permittivity and Born charges with their ground state (8 atoms, 75 k-points, further k-points of its own for the field's response): 67 s on 4 vCPUs (Intel Xeon 6975P-C).", "pydefect, finite-size charge corrections, 15 runs: 2 to 3 s each on 4 vCPUs (AMD EPYC), summing to 40 s.", "Its runs, timed or not, include those on the perfect crystal, and any on an element, but not those behind its hull of competing phases."]}}